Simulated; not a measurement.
{"formula": "CsHF2", "space_group": "I4/mcm", "property": "orbital make-up of the electronic states", "method": {"name": "r²SCAN, with Löwdin's projections of the states", "program": "our DFT code", "known_error": "In our tests on 61 crystals, our DFT code and VASP agreed within 0.05 eV on a centre and 1 point on a share nine times in ten, but another choice of orbitals often changes a share by 10 to 60% of itself, and typically moves a centre by 0.1 eV, or by 0.3 for an early metal's d and 0.7 for a metal's p."}, "notes": ["Our DFT code projects the states on free atoms' orbitals, made orthogonal by Löwdin's method, and our own script averages over energy, so counts and shares are approximate.", "A shell's centre is the mean energy of the middle 80% of its filled states, over all its element's atoms, and its marks are the means around their 10% and 90% points. Its count includes its share of the bonds, so a formally empty shell has one too.", "What a shell has below the lowest energy that is counted, as in the 2s bands of N, O and F, is left out, so its count can be short.", "Energies are from the valence-band top, and states are counted down to −12 eV, or −17 for Cs 5p. A shell may have gaps between its marks, so its centre is a mean and needn't be a level. Weight in a distant band can pull a mark far out, and the centre too.", "The shares of the highest filled and the lowest empty state are means over any states that are degenerate with them. Those within 0.3 eV can differ, since a flatter band nearby can outweigh that state.", "The empty d shell of Cs isn't projected on, so the other atoms' shares take in part of that weight.", "These states are calculated without spin–orbit coupling, which would split Cs 5p.", "The remaining notes are on the crystal's structure and ground state.", "The gap of a halide in r²SCAN is typically 25 to 35% too narrow, by our tests."], "caution": "Some of these results are doubtful; see the notes after them.", "values": {"filled_shells": {"Cs 5p": {"electrons_per_atom": 6.0, "centre_eV": -4.3, "lower_mark_eV": -4.9, "upper_mark_eV": -3.3}, "H 1s": {"electrons_per_atom": 0.3, "centre_eV": -4.61, "lower_mark_eV": -5.1, "upper_mark_eV": -4.0}, "F 2p": {"electrons_per_atom": 5.7, "centre_eV": -0.9, "lower_mark_eV": -4.3, "upper_mark_eV": -0.2}}, "shares_within_0.3_eV_of_the_valence_band_top_percent": {"F 2p": 95, "the rest": 5}, "shares_within_0.3_eV_of_the_conduction_band_bottom_percent": {"H 1s": 2, "F 2p": 1, "the rest": 97}, "shares_of_the_highest_filled_state_percent": {"F 2p": 91, "the rest": 9}, "shares_of_the_lowest_empty_state_percent": {"H 1s": 2, "the rest": 98}}, "structure": {"cell": {"a": 6.116, "c": 7.815}, "sites": [["Cs", "4a", 0, 0, 0.25], ["H", "4d", 0, 0.5, 0], ["F", "8h", 0.1316, 0.6316, 0]], "relaxed_in": "r²SCAN", "starting_structure": "a calculated one from the Materials Project"}, "ground_state": {"method": "r²SCAN", "program": "our DFT code", "energy_above_hull_meV_per_atom": 0, "magnetic_order": "none"}, "notes_on_the_results": {"notes": ["The highest energy at which Cs 5p holds most of the states is −3.61 eV, and the next band begins 2.30 eV above that.", "The rest of the states lies in shells that aren't named, such as most elements' outer s, or in no orbital, as between the atoms. At the conduction-band bottom it is so large that the named shells are a poor description. Most metals' empty p shells aren't projected on, so their neighbours' counts and shares take in part of that weight."]}, "run_times": {"this_property": ["Our DFT code, r²SCAN single point with density of states (8 atoms, 6×6×6 k-mesh, 13×13×13 k-mesh for the density of states): 7 s on 16 vCPUs (AMD EPYC)."]}}